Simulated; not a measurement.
{"formula": "Ca2Mg(PO4)2·2H2O", "space_group": "P-1", "property": "point defect", "of": {"defect": "interstitial O"}, "method": {"name": "r²SCAN supercell at one k-point, searched from several starting structures in PBEsol, corrected for its size, and set against HSE06's band edges", "program": "VASP 6.6.1, with our DFT code for the band edges and the permittivity, and pydefect 0.10.1 for the correction"}, "notes": ["Charges from +2 to −2 were calculated, in a supercell of 95 atoms whose images lie 10.1 Å apart. There, at one mean-value k-point, away from Γ, VASP relaxed 16 defect structures with PBEsol, and then, with r²SCAN, the best at each charge that the defect held. A relaxation stops, often at its first step in the second functional, once it is predicted to gain under 4 meV more in the first or 8 meV in the second, and that gain is counted. One that runs out of steps may have up to 50 meV left. The size correction (after Kumagai and Oba) uses a static permittivity of 7.0 to 9.0 by axis.", "The remaining notes are on the crystal's structure and ground state.", "The gap in r²SCAN is typically 20 to 30% too narrow, by our tests."], "caution": "Some of these results are doubtful; see the notes after them.", "structure": {"cell": {"a": 5.438, "b": 5.718, "c": 6.779, "alpha": 107.44, "beta": 97.22, "gamma": 108.65}, "sites": [["Ca", "2i", 0.3479, 0.6987, 0.2391], ["Mg", "1a", 0, 0, 0], ["H", "2i", 0.0803, 0.1698, 0.6831], ["H", "2i", 0.1457, 0.1231, 0.3974], ["P", "2i", 0.3359, 0.6658, 0.7559], ["O", "2i", 0.0686, 0.9497, 0.2779], ["O", "2i", 0.1063, 0.666, 0.8719], ["O", "2i", 0.2799, 0.3769, 0.6144], ["O", "2i", 0.3655, 0.8425, 0.6244], ["O", "2i", 0.4038, 0.2543, 0.0713]], "relaxed_in": "r²SCAN", "starting_structure": "a measured one from the Crystallography Open Database"}, "values": {"host_band_gap_eV": 7.47, "stable_charges": [1, 0, -2], "transition_levels": [{"charges": "+1/0", "above_valence_band_eV": 0.89, "below_conduction_band_eV": 6.58}, {"charges": "0/-2", "above_valence_band_eV": 3.45, "below_conduction_band_eV": 4.02}], "formation_energy_with_fermi_level_at_valence_band_top_eV": {"+1": 2.01, "0": 2.9, "-1": 6.62, "-2": 9.81}, "formation_energy_with_fermi_level_in_mid_gap_eV": 2.34, "growth_for_these_energies": {"favours_the_defect": "most", "chemical_potentials_from_elements_at_0_K_eV": {"O": -1.1}, "in_equilibrium_with": ["O₂ gas at 1000 K and 1 bar"]}, "opposite_growth": {"chemical_potentials_from_elements_at_0_K_eV": {"O": -1.87}, "in_equilibrium_with": ["H₂ gas at 1000 K and 1 bar", "solid Ca₅(PO₄)₃(OH) from the Materials Project", "solid Mg₃(PO₄)₂ from the Materials Project", "solid Mg₇(HPO₄)₄(PO₄)₂ from the Materials Project"], "adds_to_formation_energy_eV": 0.77}, "unpaired_electrons": {"+1": 1, "0": 0, "-2": 0}, "capture_of_a_carrier": {"charge_before": 0, "captures": "electron", "zero_phonon_line_eV": 3.76, "relaxation_energy_eV": 4.39, "mean_phonon_energy_meV": null, "huang_rhys_factor": null, "classical_barrier_to_nonradiative_capture_eV": null, "emission_peak_if_radiative_eV": null, "emission_width_at_300_K_eV": null}}, "ground_state": {"method": "r²SCAN", "program": "our DFT code", "energy_above_hull_meV_per_atom": 0, "magnetic_order": "none"}, "notes_on_the_results": {"notes": ["Aligned by the mean electrostatic potential, HSE06's valence-band top lies 0.83 eV below r²SCAN's, and its conduction-band bottom 0.30 eV above r²SCAN's, whose gap is 6.35 eV with the supercell's settings. Unless it is said below, a deep level stays put while those edges move, so its depth changes by that edge's shift.", "The level (0/−2) takes more than one electron at once (negative U), and there the charge −1 lies 0.26 eV higher.", "At a charge of −2, it has 1 P at 1.51 Å, 1 Mg at 2.22 Å and 1 Ca at 2.33 Å, and 2 O atoms have moved 1.1 to 1.3 Å away from it. At a charge of 0, it has 1 O at 1.45 Å and 1 P at 1.61 Å. At a charge of +1, with one unpaired electron and 80% of the atoms' spin on two O, it has 1 O at 1.34 Å.", "At a charge of +2 it or the atoms near it can rearrange, but the best such structure that was found misses being stable by 0.07 eV where it comes nearest: it has 1 O at 1.39 Å.", "From its element at 0 K, whatever else that would form, it costs 1.10 eV less.", "At a charge of 0 the defect can capture an electron from the conduction-band bottom, which frees 3.76 eV. The atoms then rearrange, by 11.5 amu^½ Å in mass-weighted distance, and give 4.39 eV to phonons, which is more than that, so it gives off no light. Of that relaxation, 0.41 eV is the correction for the cell's size, mostly for the ions' polarisation beyond it. The motion and its forces are only those within the cell. An atom moves by 1.5 Å or more, so that distance is too long if a like site lies nearer. By the forces that set off that motion, the phonons' mean energy is 64 meV, and so the Huang–Rhys factor is 69. The two states' parabolas cross 0.02 eV up, which is the classical barrier to capture without light. Any error in HSE06's gap passes into these energies. This capture is at the level (0/−1), 3.71 eV above the valence-band top and 3.76 eV below the conduction-band bottom. That isn't among the levels above, since the state at a charge of −1 misses being stable by 0.26 eV where it comes nearest. In that state, with one unpaired electron and 63% of the atoms' spin on one O, it has 1 H at 1.11 Å, and one H atom has moved 1.0 Å towards it. One pair of parabolas doesn't describe so long a move, so the phonons' energy, the Huang–Rhys factor and the barrier can't be trusted. In our tests in GaN, this method's emission peaks were 0.15 to 0.9 eV too low.", "These numbers aren't settled, and are only for information. With the Fermi level at the valence-band top, the formation energy came out at 2.08 eV at a charge of +2.", "H₂ and O₂ are taken as no richer than at 1000 K and 1 bar, and all else is at 0 K. With the Fermi level less than 2.57 eV below the conduction-band bottom its energy is below zero, so it would form until it had pushed the Fermi level back.", "By this method, the last hole at a charge of +1 is bound hardly more deeply, if at all, than one that traps itself in the perfect crystal, which gains 1.02 eV with its self-interaction avoided. So it may belong or pass to the host, and that charge may not be stable. Each charge's spin was chosen at a k-point that splits degenerate levels, and in PBEsol unless another came close there, so a higher one may be the true one. Only its likeliest places were calculated, so a lower one may have been missed. Only the nearest neighbours are listed, so longer bonds may be left out. HSE06 often makes so wide a gap too narrow, by a few tenths of an eV or, in the widest, by over 2 eV, so levels may lie further from one edge or both than is given, and one just inside the true gap may be missed. The edges' error also passes into the formation energies of charged states, and of those with a shallow or localised carrier."], "on_the_method": {"known_error": "This sort of defect wasn't checked systematically, but donors' levels deeper than 0.1 eV were 0.4 eV from measured ones on average, and anion vacancies' 0.6 eV; formation energies were 0.5 eV off for Schottky and Frenkel pairs, nearly all in halides, and a like calculation of neutral oxygen vacancies was 0.8 eV off."}}, "run_times": {"this_property": ["Our DFT code, r²SCAN single point (19 atoms, 60 k-points): 15 s on 4 vCPUs (Intel Xeon).", "Our DFT code, HSE06 single point with band energies (19 atoms, 36 k-points, bands at 1 k-point): 45 s on 16 vCPUs (Intel Xeon).", "Our DFT code, r²SCAN single point with band energies (19 atoms, 120 k-points, bands at 4 k-points): 6 s on 16 vCPUs (Intel Xeon).", "Our DFT code, r²SCAN DFPT Γ-point phonons, permittivity and Born charges with their ground state (19 atoms, 60 k-points, further k-points of its own for the field's response): 32 s on 16 vCPUs (AMD EPYC).", "pydefect, finite-size charge corrections, 17 runs: 2 to 4 s each on 4 vCPUs (Intel Xeon), summing to 43 s.", "Its runs, timed or not, include those on the perfect crystal, and any on an element, but not those behind its hull of competing phases."]}}